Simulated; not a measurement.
{"what": "The passage of one S atom through monolayer 1H-WS₂ with no defect.", "series": ["Non-metal atoms through monolayer 1H-WS₂ with no defect (the atom changes)", "S atoms through openings in monolayer 1H-WS₂ (the opening changes)", "S atoms through sheets with no defect (the sheet changes)"], "method": "Plane-wave PAW DFT in VASP 6.6.1, with Gaussian smearing of 0.01 eV, and a correction of the energy for the cell's dipole. Structures, and every value that names no other method, are from r²SCAN+rVV10 on Γ alone, at its own lattice constant. Structures, paths and vibrations are on quicker settings (450 eV, coarser grids and softer datasets), and the values under energies are single points at 500 eV. At each minimum and top the next lower total moment was tried too. So was the next higher, if the free guest and the empty sheet have that much, if moments were opposed, or if the gap for turning a spin was under 1.2 eV. Where a low-lying state had two or more unpaired electrons on separate atoms, one start with those opposed was tried as well. The values of HSE06+D3(BJ), rev-vdW-DF2, RPBE+D3(0) are single points at those structures, from r²SCAN+rVV10's lowest spin state and any of another total within 0.4 eV, and not their own minima or saddles. D3 is added by the library dftd3, with no three-body term. Each value under energies includes the change that r²SCAN+rVV10 gave on a shifted 2×2 k-mesh. The periodic cell is neutral, with one guest, and the sheet free-standing, with no substrate or field. Spin is collinear, with no spin–orbit coupling. Energies are static, with no zero-point or thermal terms, except where they say so.", "search": "The learned potential PET-MAD-S 1.6 proposed the structures: it dropped the atom on up to ten spots of each face (or of one, where they're alike) and put it at 16 random places in the sheet, all within 2.4 Å of the cell's middle, and relaxed 8 ways through, of which 2 had their minima relaxed in DFT. The minima and tops given here were then relaxed in r²SCAN+rVV10, with every atom free and the cell fixed, by our own optimiser. A hop's images were roughly relaxed across it, each with a spring to its proposed place, and its saddle was then converged with no spring. A saddle's order was tested only in the guest's own vibrations. The atom was also dropped on any of the usual sites that those lacked in r²SCAN+rVV10 itself, and straight over the potential's best landing if that lay within the sheet and no other drop had reached it. The path is the lowest over all those hops, which may be joined through copies by symmetry. Hops that looked far lower than the highest weren't climbed. No path was tried on which the atom stays behind in place of one of the sheet's, or carries one away, so a lower route may exist.", "lab_check": "This kind missed its only measured barrier: r²SCAN+rVV10 gives 4.2 eV for H through flat graphene, four times the 1.0 eV that one lab infers for it (Sun et al., arXiv:1912.09220), perhaps of another process. H's binding to graphene is within 3% of a value inferred from its lifetime on graphite, and Si's bond in graphene's vacancy within 4% of its imaged length. Six of seven observed sites or moments are right. The exception is H on h-BN, which is seen on B in a thin film, and here rests unbonded. Nothing is checked for the chalcogenides, or for a barrier at a defect.", "known_errors": "The search can miss a lower path or minimum. Two random cases that were searched again, harder and from another seed, gave the same within 1 meV, which is too few to say how often. The cell's size is still untested for atoms. The other functionals are at the main one's lattice constant, so part of their spread is strain. In graphene and h-BN, RPBE gains about 0.8 eV for each Å by which the sheet's bonds lengthen in all, which can be most of a low barrier, and rev-vdW-DF2 a third of that. ", "definitions": "A minimum counts if the guest has pulled none of the sheet's atoms from its place, or else only where no other was found. A landing is the lowest such one that an atom dropped from that side relaxed into, which can lie within the sheet, or any lower one on the paths at over 2.1 Å from the middle on that side, if the way from there has the same top. A barrier is the path's top over that landing, so it leaves out the energy to get away again afterwards. The binding energy is the free atom's and the empty sheet's, less that of the deepest minimum that counts, which needn't lie on the path. A height is over the sheet's middle plane, as that lies about the atom.", "doubts": ["Some of these results are doubtful; see the notes after them."], "empty_sheet": {"cell": "W27S54", "lattice_constant_A": 3.175, "faces_are_alike": true, "widest_straight_channel_radius_to_the_nuclei_A": 1.83, "cell_moment_muB": 0, "gap_between_the_cells_levels_at_Γ_eV": {"r²SCAN+rVV10": 1.95, "HSE06+D3(BJ)": 2.32}}, "free_atom_moment_muB": {"r²SCAN+rVV10": 2.0, "HSE06+D3(BJ)": 2.0, "rev-vdW-DF2": 2.0, "RPBE+D3(0)": 2.0}, "outcome": "In r²SCAN+rVV10 the top lies 4.1 eV over the free atom, so a landed atom leaves the sheet more easily than it passes, unless leaving has as high a barrier, which wasn't calculated. The guest is one of the sheet's own elements, so it can fill an empty site, or change places with one of the sheet's atoms. Only its own passage was searched, and such an exchange may be far easier, so no rate is given.", "energies": {"barrier_from_above_eV": {"r²SCAN+rVV10": 5.93, "HSE06+D3(BJ)": 6.03, "rev-vdW-DF2": 5.66, "RPBE+D3(0)": 5.82}, "binding_energy_eV": {"r²SCAN+rVV10": 1.84, "HSE06+D3(BJ)": 1.93, "rev-vdW-DF2": 1.98, "RPBE+D3(0)": 1.86}, "top_over_the_free_atom_eV": {"r²SCAN+rVV10": 4.09, "HSE06+D3(BJ)": 4.1, "rev-vdW-DF2": 3.68, "RPBE+D3(0)": 3.96}}, "agreement": {"barrier_from_above": "The 4 functionals span 0.37 eV (6% of r²SCAN+rVV10's value), and agree on the sign.", "binding_energy": "The 4 functionals span 0.14 eV (8% of r²SCAN+rVV10's value), and agree on the sign.", "top_over_the_free_atom": "The 4 functionals span 0.42 eV (10% of r²SCAN+rVV10's value), and agree on the sign."}, "the_guest's_vibrations_per_cm": {"about": "Harmonic, and negative where imaginary. The sheet is held still, so the top's lowest, which is taken as the one along the path, can be real. Those under about 100, or 200 for H, are within the noise.", "at_the_landing_from_above": [114, 116, 451], "at_the_top": [-109, 529, 566]}, "what_zero_point_energy_would_add_to_the_barrier_eV": 0.03, "landing_from_above": {"height_A": 3.44, "nearest_neighbours_A": {"S": [1.93]}, "moment_in_the_guest's_paw_sphere_muB": 0.0, "guest_bader_charge_e": -0.14, "largest_move_of_a_sheet_atom_A": 0.06, "cell_moment_muB": 0, "gap_between_the_cells_levels_at_Γ_eV": {"r²SCAN+rVV10": 1.89, "HSE06+D3(BJ)": 2.28}}, "top_of_the_path": {"height_A": 0.0, "nearest_neighbours_A": {"S": [2.22, 2.22], "W": [2.23, 2.23, 2.23]}, "moment_in_the_guest's_paw_sphere_muB": 0.0, "guest_bader_charge_e": -0.55, "largest_move_of_a_sheet_atom_A": 0.76, "sheet_bonds_opened": ["S–W from 2.41 to 3.74 Å", "S–W from 2.41 to 3.74 Å", "S–W from 2.41 to 3.14 Å", "S–W from 2.41 to 3.14 Å"], "cell_moment_muB": 0, "gap_between_the_cells_levels_at_Γ_eV": {"r²SCAN+rVV10": 1.16, "HSE06+D3(BJ)": 1.51}, "energy_of_deforming_the_sheet_alone_eV": 8.45}, "path": {"about": "From above to below, in r²SCAN+rVV10 on the quicker settings and the coarser mesh. Energies count from the landing from above, and the images' include the smearing's entropy. Images are only roughly relaxed, on springs, and can lie a few per cent over a saddle. Of two humps in a hop that mirror each other only one was climbed.", "steps": [{"minimum_eV": 0.0, "height_A": 3.44, "nearest_neighbours_A": {"S": [1.93]}}, {"hop": "not climbed, as it looked far lower than the highest"}, {"minimum_eV": 0.0, "height_A": 1.51, "nearest_neighbours_A": {"S": [1.93], "W": [2.41, 2.41, 2.41]}}, {"hop": "climbed", "top_eV": 5.81, "images_height_A": [1.51, 1.25, 1.08, 0.79, 0.34, 0.0, -0.65, -0.94, -1.16, -1.29, -1.51], "images_eV": [0.0, 1.14, 3.59, 4.01, 4.93, 5.81, 4.19, 3.94, 3.57, 1.08, 0.0], "images_cell_moment_muB": [0.0, 0.0, 0.0, 0.0, 0.0, 0.0, 0.0, 0.0, 0.0, 0.0, 0.0]}, {"minimum_eV": 0.0, "height_A": -1.51, "nearest_neighbours_A": {"S": [1.93], "W": [2.41, 2.41, 2.41]}}, {"hop": "not climbed, as it looked far lower than the highest"}, {"minimum_eV": 0.0, "height_A": -3.44, "nearest_neighbours_A": {"S": [1.93]}}], "higher_paths_tops_eV": [6.74]}, "structures": {"about": "Cartesian positions in Å, from r²SCAN+rVV10, of the guest and then of 24 of the sheet's atoms about its way.", "cell": [[14.286, 8.248, 0.0], [-14.286, 8.248, 0.0], [0.0, 0.0, 17.0]], "empty": ["W 3.17 1.83 0.00", "S -3.17 3.67 1.56", "S -3.17 3.67 -1.56", "W 0.00 1.83 0.00", "S 1.59 0.92 1.56", "S 1.59 0.92 -1.56", "W -1.59 4.58 0.00", "S 0.00 3.67 1.56", "S 0.00 3.67 -1.56", "W 0.00 -3.67 0.00", "W -1.59 -0.92 0.00", "S 0.00 -1.83 1.56", "S 0.00 -1.83 -1.56", "W 1.59 -0.92 0.00", "S 3.17 -1.83 1.56", "S 3.17 -1.83 -1.56", "W -4.76 -0.92 0.00", "S -3.17 -1.83 1.56", "S -3.17 -1.83 -1.56", "S -4.76 0.92 1.56", "S -4.76 0.92 -1.56", "W -3.17 1.83 0.00", "S -1.59 0.92 1.56", "S -1.59 0.92 -1.56"], "landing_from_above": ["S -1.58 0.91 3.43", "W 3.18 1.83 0.00", "S -3.18 3.66 1.56", "S -3.18 3.68 -1.57", "W 0.03 1.85 -0.01", "S 1.59 0.92 1.56", "S 1.60 0.91 -1.57", "W -1.59 4.58 0.00", "S 0.00 3.66 1.56", "S 0.00 3.68 -1.57", "W 0.00 -3.67 0.00", "W -1.59 -0.95 -0.01", "S 0.00 -1.83 1.56", "S 0.01 -1.84 -1.57", "W 1.58 -0.91 0.00", "S 3.17 -1.83 1.56", "S 3.18 -1.83 -1.56", "W -4.76 -0.91 0.00", "S -3.17 -1.83 1.56", "S -3.19 -1.84 -1.57", "S -4.76 0.92 1.56", "S -4.78 0.91 -1.57", "W -3.21 1.85 -0.01", "S -1.59 0.92 1.50", "S -1.59 0.92 -1.54"], "top_of_the_path": ["S -1.44 0.83 0.00", "W 3.25 1.82 0.13", "S -3.29 3.68 1.63", "S -3.18 3.73 -1.52", "W 0.33 2.05 0.58", "S 1.84 0.78 1.79", "S 1.53 1.02 -1.33", "W -1.62 4.59 0.14", "S 0.04 3.97 1.85", "S 0.02 3.60 -1.27", "W 0.05 -3.73 -0.13", "W -1.61 -1.31 -0.58", "S -0.12 -1.83 1.33", "S 0.24 -1.99 -1.79", "W 1.62 -0.93 0.00", "S 3.18 -1.89 1.55", "S 3.22 -1.81 -1.55", "W -4.79 -0.89 -0.14", "S -3.11 -1.82 1.27", "S -3.41 -2.02 -1.85", "S -4.82 0.89 1.52", "S -4.84 1.01 -1.63", "W -3.37 1.95 0.00", "S -1.26 1.17 2.19", "S -1.65 0.50 -2.19"]}, "notes_on_the_results": {"doubts": ["At the top of the path the guest has pulled one of the sheet's atoms from its place."]}, "run_times": ["r²SCAN+rVV10 relaxations of the perfect sheet's unit in VASP, at eight lattice constants (3 atoms): 508 s on 32 vCPUs (AMD EPYC).", "r²SCAN+rVV10 relaxation in VASP, with any trials of other spin states, 9 runs (81 to 82 atoms): 286 to 7,709 s each on 32 vCPUs (AMD EPYC, Intel Xeon).", "a search for resting places and paths, by the learned potential PET-MAD-S 1.6 (82 atoms): 2,382 s on 8 vCPUs (AMD EPYC).", "r²SCAN+rVV10 relaxation of one image across its path, in VASP, 30 runs (82 atoms): 1,286 to 5,116 s each on 16 vCPUs (AMD EPYC, Intel Xeon).", "r²SCAN+rVV10 search for a saddle in VASP, with the guest's vibrations and any trials of other spin states there, 2 runs (82 atoms): 1,957 to 2,961 s each on 32 vCPUs (AMD EPYC).", "single points in VASP, with any trials of other spin states, by r²SCAN+rVV10, rev-vdW-DF2, RPBE+D3(0), 3 runs (81 to 82 atoms): 3,449 to 5,087 s each on 16 vCPUs (AMD EPYC).", "single points in VASP, with any trials of other spin states, by r²SCAN+rVV10, HSE06+D3(BJ), 3 runs (81 to 82 atoms): 1,791 to 3,877 s each on 32 vCPUs (AMD EPYC, Intel Xeon).", "single points in VASP, with any trials of other spin states, by r²SCAN+rVV10 (81 atoms): 4,041 s on 16 vCPUs (Intel Xeon).", "the guest's vibrations by finite differences, in r²SCAN+rVV10, in VASP (82 atoms): 1,179 s on 16 vCPUs (AMD EPYC).", "single points in VASP, with any trials of other spin states, by r²SCAN+rVV10, rev-vdW-DF2, RPBE+D3(0) (1 atoms): 843 s on 8 vCPUs (AMD EPYC).", "single points in VASP, with any trials of other spin states, by r²SCAN+rVV10, HSE06+D3(BJ) (1 atoms): 523 s on 8 vCPUs (AMD EPYC).", "single points in VASP, with any trials of other spin states, by r²SCAN+rVV10 (1 atoms): 139 s on 8 vCPUs (AMD EPYC)."]}